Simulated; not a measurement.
{"formula": "Bi2FeGaO6", "space_group": "P1", "property": "surface energy and band edges", "of": {"face": "(1 0 0)", "terminations": ["FeGaO2, with 2 O at 0.16 Å beneath it as cut", "2 O, with Bi at 0.16 Å beneath it as cut"]}, "method": {"name": "r²SCAN+U (U = 2.5 eV on Fe) on a slab", "program": "dft"}, "notes": ["The cut breaks 2.8 Bi–O (2.36 Å), 2.8 Fe–O (1.98 Å) and 2.8 Ga–O (1.96 Å) bonds per nm², besides 2.8 Bi–O (2.70 Å) contacts, for the two new faces together.", "The slab's two sides differ, so its energy and stress are their means, and any pair of numbers is in the order of the terminations.", "With a U, the d or f electrons at a face may have several states, and no other was sought.", "The slab is bare and stoichiometric. A learned potential (PET-OMat) chose its cut.", "The values leave out spin–orbit coupling.", "The remaining notes are on the crystal's structure and ground state.", "In our tests on oxides, the gap in r²SCAN with a U missed measured ones by 0.5 eV on average, and was about as often too wide as too narrow.", "With spin–orbit coupling a gap in r²SCAN+U is usually too narrow, so it needn't be nearer the real one than the gap without.", "r²SCAN+U can choose the wrong magnetic order, or give one to a crystal that really has none."], "caution": "Some of these results are doubtful; see the notes after them.", "values": {"mean_surface_energy_J_per_m2": null, "ionisation_energy_eV": null, "electron_affinity_eV": null}, "structure": {"cell": {"a": 3.812, "b": 5.996, "c": 6.049, "alpha": 75.39, "beta": 87.4, "gamma": 87.63}, "sites": [["Bi", "1a", 0, 0, 0], ["Bi", "1a", -0.0485, 0.5078, 0.5097], ["Fe", "1a", 0.5426, 0.5333, 0.0449], ["Ga", "1a", 0.5436, 0.0289, 0.5475], ["O", "1a", 0.0449, 0.0831, 0.6183], ["O", "1a", 0.0405, 0.6066, 0.1032], ["O", "1a", 0.5599, 0.3389, 0.3614], ["O", "1a", 0.5432, 0.8669, 0.8722], ["O", "1a", 0.5854, 0.8196, 0.3733], ["O", "1a", 0.592, 0.3549, 0.8374]], "relaxed_in": "r²SCAN+U (U = 2.5 eV on Fe)", "starting_structure": "a calculated one from the Materials Project", "slab": {"atoms": 100, "thickness_A": 19.0, "surface_cell": {"a": 7.37, "b": 9.53, "gamma": 90.5}}}, "ground_state": {"method": "r²SCAN+U", "program": "dft", "energy_above_hull_meV_per_atom": 20, "magnetic_order": "antiferromagnetic"}, "notes_on_the_results": {"notes": ["As cut, the slab has an electric field inside, from a polar cut or from charge that passes between its sides, and it wasn't relaxed. Another termination of this face needn't have one. Such a field tilts a slab's levels, and makes its energy depend on its thickness. So its figures are unreliable, and none is given as a value."], "on_the_method": {"known_error": "None applies, since it gives no value."}}, "run_times": {"this_property": ["The learned potential PET-OMat, first guess at the structure, which DFT may not use (20 atoms): 10 s on 4 vCPUs (AMD EPYC).", "The learned potential PET-OMat, screening and relaxations of candidate slabs, 6 runs (at most 96 atoms): from 1.7 min (1 face) to 6.5 min (12 faces) on 16 vCPUs (AMD EPYC), summing to 19 min.", "r²SCAN+U single point, 26 runs (spin-polarised): from 9 s (20 atoms, 36 k-points) to 20 min (60 atoms, 64 k-points, cell with vacuum) on 16 vCPUs, summing to 2.9 h.", "r²SCAN+U single point, 4 runs (spin-polarised, cell with vacuum): from 36 min (100 atoms, 48 k-points) to 90 min (120 atoms, 40 k-points) on 32 vCPUs (Intel Xeon), summing to 3.5 h.", "r²SCAN+U single point with band energies (20 atoms, 3×3×3 k-mesh, bands at 1 k-point, spin-polarised): 14 s on 16 vCPUs (Intel Xeon).", "HSE06 single point with band energies (20 atoms, 3×3×3 k-mesh, bands at 2 k-points, spin-polarised): 84 s on 16 vCPUs (Intel Xeon).", "Together these used 166 vCPU-hours.", "These runs were for 10 cuts of its faces together."]}}